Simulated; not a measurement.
{"formula": "Ta2AlC", "space_group": "P6_3/mmc", "property": "the bulk modulus, at the volume where the RPA's energy is least", "method": {"name": "the RPA on the bulk modulus, starting from the crystal as relaxed in r²SCAN", "program": "VASP 6.6.1; our DFT code", "by_quantity": ["bulk modulus: RPA"], "in_general": "Exact exchange plus correlation in the random-phase approximation (RPA), on r²SCAN's orbitals, at five volumes, without vibrations. The ground state's own method gives the curve's shape. Against measurements listed by Goldzak et al. (2022) and Levämäki et al. (2014), it missed on average by 2% for seven simple insulators, 4% for ten nonmagnetic transition metals and 7% for five soft metals. r²SCAN missed by 3, 8 and 6%. VASP gives the exchange and correlation energies, or our DFT code for a soft metal, and in a check the other repeats them. Our own scripts choose the cells, combine and extrapolate the runs, and fit the curve.", "caveats": ["VASP freezes the 4f shell of Ta, which can tilt the RPA's energy with the volume. In our tests at two volumes 15% apart, VASP favoured the smaller more than a second program, our DFT code, did, by 25 meV per atom in HfO₂, 11 in KTaO₃ and 15 in WO₃.", "The error allows for that.", "The correlation of the outer core of aluminium is left out. In our earlier tests, on PBE's orbitals, that left the volume too large by 0.7% in AlP, 1.1% in AlN and 2.5% in AlAs, and the error allows for it.", "The error is judged from the energies' scatter and their changes with the settings, and from the error of the volume, on which a modulus depends steeply. It leaves out the RPA's own error."]}, "notes": ["VASP calculated the energy by the RPA, with exact exchange, on r²SCAN's orbitals, at 11.67, 12.90, 14.26, 15.76 and 17.42 Å³ per atom. The cell's shape changes as it does under a slight pressure in r²SCAN. At each volume, r²SCAN relaxed the atoms.", "VASP freezes the 4f shell of Ta, which can tilt the RPA's energy with the volume. In our tests at two volumes 15% apart, VASP favoured the smaller more than a second program, our DFT code, did, by 25 meV per atom in HfO₂, 11 in KTaO₃ and 15 in WO₃. The error allows for that.", "The correlation of the outer core of aluminium is left out. In our earlier tests, on PBE's orbitals, that left the volume too large by 0.7% in AlP, 1.1% in AlN and 2.5% in AlAs, and the error allows for it.", "The error is judged from the energies' scatter and their changes with the settings, and from the error of the volume, on which a modulus depends steeply. It leaves out the RPA's own error. The calculations went as far as 50 k-points."], "structure": {"cell": {"a": 3.075, "c": 13.932}, "sites": [["Ta", "4f", "1/3", "2/3", 0.5904], ["Al", "2c", "1/3", "2/3", 0.25], ["C", "2a", 0, 0, 0]], "relaxed_in": "r²SCAN", "starting_structure": "a calculated one from the Materials Project"}, "values": {"bulk_modulus_by_the_RPA_in_GPa": 202}, "notes_on_the_results": {"notes": ["Bulk modulus by the RPA: 202 ± 17 GPa, at zero pressure and without vibrations. That is at 14.22 Å³ per atom, where its energy is least.", "From the same cells r²SCAN gives 207 GPa, at its own 14.26 Å³ per atom. The two methods' own moduli differ by no more than the error, so this doesn't settle which is the larger.", "At those volumes the RPA's energy lies 408, 94, 0, 85 and 308 meV per atom above the lowest of them, and r²SCAN's figures are 430, 100, 0, 85 and 308.", "r²SCAN's curve is scaled and tilted to fit the RPA's energies, which scatter about it by 1.4 meV per atom. The symmetry is kept, so nothing here tests whether the crystal is stable."], "on_the_method": {"uncertainty_of_the_calculation": {"bulk modulus": "16 GPa"}}}, "run_times": {"this_calculation": ["Our DFT code, r²SCAN relaxation in a fixed cell, 7 runs (8 atoms, 1,024 k-points): from 5 s (1 step) to 11 s (4 steps) on 16 vCPUs, summing to 57 s."]}}